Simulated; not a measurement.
{"formula": "NaLaCdCl6", "space_group": "P-31c", "property": "relaxed structure and formation energy", "method": {"name": "r²SCAN+rVV10", "program": "dft"}, "notes": ["A learned potential took the relaxation's first steps, and DFT finished it. No distortion of lower symmetry was looked for, except any that an order of spins or orbitals brings, so the crystal may be unstable against one.", "The hull is built from a list of measured and predicted phases of these elements, in the same method. Most of those were relaxed by a learned potential and then loosely by DFT, which in a few left the potential's cell as it was.", "The formation energy is relative to bcc Na, double hcp La, hcp Cd and Cl₂ molecules.", "Our list of phases has no other structure of this formula, so none was compared.", "The gap of a halide in r²SCAN+rVV10 is typically 25 to 35% too narrow, by our tests."], "structure": {"cell": {"a": 6.889, "c": 12.048}, "sites": [["Na", "2b", 0, 0, 0], ["La", "2c", "1/3", "2/3", 0.25], ["Cd", "2d", "2/3", "1/3", 0.25], ["Cl", "12i", 0.0185, 0.353, 0.6253]], "relaxed_in": "r²SCAN+rVV10", "before_relaxation": {"source": "a calculated one from the Alexandria database", "space_group": "P-31c", "cell": {"a": 7.005, "c": 12.527}, "sites": [["Na", "2b", 0, 0, 0], ["La", "2c", "1/3", "2/3", 0.25], ["Cd", "2d", "2/3", "1/3", 0.25], ["Cl", "12i", 0.0141, 0.3549, 0.6291]]}}, "values": {"formation_energy_eV_per_atom": -2.156, "energy_above_hull_meV_per_atom": 74, "cohesive_energy_eV_per_atom": 3.77, "band_gap_eV": 4.88, "gap_is_direct": true, "least_direct_gap_eV": 4.88, "density_g_per_cm3": 3.27, "volume_Å3_per_atom": 27.51, "magnetic_order": "none", "dimensions_of_bonding": 3, "is_polar": false, "nearest_neighbours_Å": {"Cd–Cl": 2.64, "La–Cl": 2.8, "Na–Cl": 2.81}, "neighbours": {"Na": "6 Cl at 2.81 Å [NaCl₆ octahedron, angles 86 to 94°]", "La": "6 Cl at 2.80 Å [LaCl₆ octahedron, angles 83 to 94°]", "Cd": "6 Cl at 2.64 Å [CdCl₆ octahedron]", "Cl": "1 Cd at 2.64 Å, 1 La at 2.80 Å and 1 Na at 2.81 Å"}, "shortest_distances_of_other_pairs_Å": {"La–Cd": 3.98}, "lowest_mixture_of_other_formulas": [{"formula": "LaCl3", "space_group": "P6_3/m", "share_of_atoms": 0.444, "formation_energy_eV_per_atom": -2.871, "structure_is_from": "the Materials Project"}, {"formula": "CdCl2", "space_group": "R-3m", "share_of_atoms": 0.278, "formation_energy_eV_per_atom": -1.429, "structure_is_from": "the Materials Project"}, {"formula": "Na6CdCl8", "space_group": "Fm-3m", "share_of_atoms": 0.278, "formation_energy_eV_per_atom": -2.006, "structure_is_from": "the Materials Project"}], "energy_above_that_mixture_meV_per_atom": 74}, "notes_on_the_results": {"notes": ["Through its 6 Cl, Na shares corners with 6 La and 6 Cd. Through its 6 Cl, La shares edges with 3 Cd, and corners with 6 Na. Through its 6 Cl, Cd shares edges with 3 La, and corners with 6 Na.", "No moments survive from a start with parallel spins.", "The band gap is direct, at Γ."], "on_the_method": {"known_error": "On compounds with a large volume per atom in our tests, it missed measured formation enthalpies by 0.06 eV per atom and volumes by 1.7% on average. Its competing phases and elements may have used any of our builds. Put on one zero, their energies agreed within 0.13 meV per atom in nine of ten, but about one magnetic run in fifty ended in another state."}}, "run_times": {"relaxation_and_ground_state": ["The learned potential PET-MAD, first guess at the structure, which DFT may not use (18 atoms): 17 s on 4 vCPUs (Intel Xeon).", "r²SCAN+rVV10 single point, 2 runs (18 atoms): 24 s (75 k-points) and 31 s (32 k-points, spin-polarised) on 4 vCPUs (Intel Xeon).", "r²SCAN+rVV10 relaxation (18 atoms, 32 k-points, 5 steps): 8 s on 16 vCPUs (Intel Xeon).", "r²SCAN+rVV10 single point with band energies (18 atoms, 32 k-points, bands at 24 k-points): 9 s on 16 vCPUs (Intel Xeon).", "r²SCAN+rVV10 single point with band energies (18 atoms, 32 k-points, bands at 4 k-points): 16 s on 4 vCPUs (Intel Xeon).", "Together these used 10 vCPU-minutes."]}}